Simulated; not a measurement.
{"material": "amorphous Ta₈₁Hf₁₁Ga₈ oxide", "family": "optical oxide films and glasses", "design": {"base": "Ta", "second": "Ga", "second_percent": 8, "third": "Hf", "third_percent": 11, "fourth": null, "fourth_percent": 0}, "nominal_atomic_percent": {"Ga": 2.38, "Hf": 3.27, "O": 70.28, "Ta": 24.07}, "method": "One cell of this glass, which learned potentials quenched from the melt and DFT then relaxed. One cell's values scatter about the glass's. Springs kept the hot anions from pairing. So fast a quench leaves more disorder than a real glass has, and the composition may really crystallise or unmix. VASP then calculated the cells in r²SCAN+rVV10 at one k-point, without spin. A cell counts as relaxed if no force is over 0.15 eV/Å. A learned potential proposes how the ions follow a strain or a field, and directions in which it slides are pinned. That can leave one cell's modulus a fifth too high. The moduli are Voigt's averages, an upper bound. Neighbours are counted within 1.32 times the cation's usual distance to its three nearest anions, and their means are over the cations. The mean bond length averages each kind of bond's median. The formation energy is from the elements' crystals and molecules, whose runs had their own cutoff and k-meshes, with no correction. The electrons' responses are plain r²SCAN's. The spectrum is of independent electrons on a finer mesh, with the empty bands raised by HSE06's shift. Tauc's line is fitted where α is 30,000 to 200,000 per cm, and no gap is given where it ends well below the cells' lowest transitions. The index is at 633 nm, from ε∞ in a finite field, with that spectrum's dispersion.", "check_against_measurements": {"summary": "Against measurements on dense films and bulk glasses of oxides and oxynitrides, this method's mean error, and its root-mean-square error in a change, were: density 1% low and 5% (45 cases); Young's modulus 18% low and 21% (29 cases); index 1% high and 3% (34 cases); dielectric constant κ 3% low and 37% (76 cases); Tauc gap 13% low and 23% (31 cases, and 1 with no value). Over amorphous materials of all sorts, they were 1% high and 2% for 50 bond lengths, and 1% high and 13% for 53 coordination numbers. No formation energy or thermal conductivity was compared.", "properties": {"density": {"bar": "met", "least_change_taken_as_resolved": "12%"}, "Young's modulus": {"bar": "missed, with an error in a change of 21% (23% among films), against a bar of 11% and 64% for predicting no change", "least_change_taken_as_resolved": "26%"}, "refractive index": {"bar": "missed, with an error in a change of 4.1% among films, against a bar of 3.5% and 19% for predicting no change", "least_change_taken_as_resolved": "7%"}, "dielectric constant κ": {"bar": "missed, with an error in a change of 37% (45% among films), against a bar of 15% and 90% for predicting no change", "least_change_taken_as_resolved": "57%"}, "Tauc gap": {"bar": "missed, with an error in a change of 23%, against a bar of 9% and 39% for predicting no change", "least_change_taken_as_resolved": "26%"}, "mean bond length": {"bar": "missed, with an error in a change of 2.7% among films, against a bar of 2% and 22% for predicting no change", "least_change_taken_as_resolved": "4%"}, "mean coordination number": {"bar": "missed, with an error in a change of 13% (15% among films), against a bar of 10% and 69% for predicting no change", "least_change_taken_as_resolved": "17%"}}}, "atoms_in_the_cell": {"Ga": 2, "Hf": 3, "O": 69, "Ta": 24}, "density_g_per_cm3": 7.506, "youngs_modulus_gpa": 94.122, "mean_coordination": 5.586, "mean_bond_length_angstrom": 1.962, "formation_energy_ev_per_atom": -3.03, "bulk_modulus_gpa": 56.418, "shear_modulus_gpa": 38.513, "failures": [], "structure_from_the_learned_potential": {"cubic_cell_side_angstrom": 11.079, "positions_angstrom": {"Ga": [[1.477, 1.345, 1.26], [6.064, 10.857, 4.909]], "Hf": [[1.835, 0.895, 6.344], [10.903, 3.259, 2.925], [5.764, 7.067, 9.519]], "O": [[1.838, 6.0, 7.382], [0.013, 9.194, 5.573], [7.457, 2.868, 0.017], [9.258, 4.374, 9.892], [8.777, 9.631, 1.036], [1.997, 7.272, 4.582], [8.895, 8.338, 6.497], [8.978, 4.667, 4.242], [0.431, 1.064, 2.946], [2.908, 4.062, 9.439], [5.63, 6.752, 2.07], [6.79, 8.421, 10.601], [2.276, 10.647, 4.577], [6.383, 3.95, 4.66], [10.525, 8.631, 3.251], [6.309, 6.718, 4.953], [7.555, 0.05, 9.953], [3.509, 2.02, 5.739], [5.173, 10.176, 6.35], [2.038, 1.429, 10.331], [6.874, 4.592, 1.959], [11.077, 0.435, 0.509], [1.543, 9.795, 2.346], [4.925, 1.965, 9.194], [1.71, 9.896, 10.238], [4.829, 8.938, 9.068], [4.424, 8.686, 3.785], [3.59, 5.082, 2.145], [3.105, 4.824, 4.699], [5.141, 4.379, 6.741], [0.067, 8.251, 0.664], [3.653, 9.278, 1.167], [8.296, 4.822, 6.701], [4.877, 3.191, 0.738], [4.931, 0.177, 3.49], [8.281, 7.643, 3.252], [0.108, 0.794, 5.37], [7.696, 2.451, 8.504], [4.286, 6.051, 10.668], [0.659, 10.801, 7.717], [2.059, 7.224, 10.138], [2.646, 8.681, 6.892], [9.997, 9.929, 9.391], [1.77, 2.404, 7.635], [4.404, 2.866, 3.343], [4.249, 6.569, 8.194], [0.32, 3.575, 4.9], [9.243, 3.786, 1.79], [6.683, 5.538, 10.699], [3.208, 0.322, 7.956], [6.78, 1.947, 2.628], [0.548, 5.235, 2.919], [10.772, 6.392, 5.611], [7.143, 9.365, 4.625], [3.196, 0.784, 1.855], [6.381, 9.374, 2.086], [0.123, 7.947, 7.861], [2.218, 7.189, 1.854], [9.012, 6.447, 0.867], [1.173, 3.081, 1.536], [7.173, 1.138, 5.313], [9.416, 10.607, 4.137], [6.759, 6.633, 7.882], [9.035, 10.902, 6.839], [9.17, 2.189, 3.776], [9.439, 2.609, 6.499], [10.704, 4.39, 7.66], [10.514, 1.774, 9.18], [5.775, 0.518, 0.519]], "Ta": [[9.596, 8.067, 1.631], [0.415, 10.489, 3.844], [6.622, 5.515, 6.392], [1.981, 8.507, 0.487], [2.188, 5.922, 3.241], [3.021, 2.218, 9.009], [10.158, 4.631, 5.803], [7.701, 3.5, 3.339], [7.005, 9.986, 0.409], [9.534, 3.132, 8.448], [10.221, 9.53, 7.53], [9.043, 1.111, 5.437], [4.349, 3.538, 5.11], [2.791, 5.912, 9.008], [5.011, 1.726, 1.977], [1.175, 7.449, 6.315], [5.074, 5.121, 1.062], [9.013, 8.784, 4.699], [0.302, 0.067, 9.836], [3.985, 9.714, 7.647], [6.687, 1.715, 9.91], [3.438, 10.088, 2.888], [8.288, 4.698, 0.374], [6.144, 7.921, 3.392]]}}, "structure_relaxed_by_dft": {"cubic_cell_side_angstrom": 11.064, "positions_angstrom": {"Ga": [[1.481, 1.377, 1.249], [6.051, 10.857, 4.927]], "Hf": [[1.816, 0.873, 6.334], [10.882, 3.269, 2.946], [5.754, 7.067, 9.524]], "O": [[1.864, 6.002, 7.327], [11.053, 9.187, 5.564], [7.445, 2.859, 11.06], [9.231, 4.394, 9.867], [8.781, 9.649, 1.064], [2.004, 7.277, 4.551], [8.878, 8.287, 6.505], [9.011, 4.61, 4.241], [0.443, 1.074, 2.938], [2.963, 4.06, 9.35], [5.596, 6.709, 2.111], [6.862, 8.375, 10.582], [2.266, 10.623, 4.566], [6.397, 3.964, 4.672], [10.515, 8.626, 3.242], [6.331, 6.728, 4.977], [7.533, 0.018, 9.897], [3.502, 2.02, 5.749], [5.2, 10.168, 6.395], [2.029, 1.46, 10.322], [6.849, 4.558, 1.952], [11.034, 0.485, 0.509], [1.538, 9.781, 2.321], [4.922, 1.928, 9.141], [1.708, 9.908, 10.236], [4.828, 8.971, 9.148], [4.424, 8.678, 3.819], [3.554, 5.05, 2.131], [3.092, 4.817, 4.687], [5.13, 4.389, 6.751], [0.056, 8.251, 0.647], [3.661, 9.245, 1.175], [8.325, 4.807, 6.724], [4.849, 3.175, 0.727], [4.934, 0.172, 3.48], [8.269, 7.635, 3.253], [0.089, 0.776, 5.359], [7.677, 2.461, 8.468], [4.259, 6.052, 10.639], [0.626, 10.787, 7.713], [2.025, 7.229, 10.093], [2.632, 8.701, 6.87], [9.962, 9.915, 9.393], [1.729, 2.375, 7.617], [4.441, 2.869, 3.352], [4.229, 6.67, 8.171], [0.374, 3.551, 4.91], [9.212, 3.761, 1.793], [6.649, 5.531, 10.704], [3.182, 0.302, 7.95], [6.791, 1.922, 2.625], [0.485, 5.266, 2.938], [10.751, 6.404, 5.581], [7.138, 9.366, 4.628], [3.199, 0.784, 1.856], [6.372, 9.325, 2.068], [0.137, 7.936, 7.851], [2.189, 7.163, 1.83], [8.994, 6.415, 0.881], [1.188, 3.121, 1.563], [7.16, 1.173, 5.307], [9.398, 10.593, 4.115], [6.752, 6.58, 7.906], [8.996, 10.854, 6.8], [9.175, 2.156, 3.751], [9.452, 2.607, 6.48], [10.734, 4.396, 7.658], [10.475, 1.78, 9.172], [5.791, 0.519, 0.524]], "Ta": [[9.578, 8.046, 1.624], [0.403, 10.472, 3.819], [6.637, 5.492, 6.387], [1.977, 8.5, 0.477], [2.161, 5.904, 3.227], [3.015, 2.205, 8.968], [10.187, 4.623, 5.805], [7.698, 3.47, 3.328], [7.019, 9.964, 0.393], [9.517, 3.151, 8.422], [10.182, 9.495, 7.534], [9.041, 1.103, 5.421], [4.345, 3.543, 5.12], [2.797, 5.923, 8.983], [5.01, 1.716, 1.972], [1.185, 7.455, 6.293], [5.053, 5.11, 1.059], [9.009, 8.765, 4.707], [0.283, 0.08, 9.825], [3.992, 9.685, 7.674], [6.677, 1.697, 9.872], [3.431, 10.065, 2.896], [8.26, 4.685, 0.375], [6.14, 7.916, 3.4]]}}, "run_times": ["melt and quench on the learned potential PET-MAD-S 1.6 (with VASP's single points, to correct its pressure), 6 runs (97 to 101 atoms): 8,850 to 13,060 s each on 4 vCPUs (AMD EPYC).", "r²SCAN+rVV10 relaxation in VASP, 6 runs (97 to 101 atoms): 904 to 2,424 s each on 16 vCPUs (AMD EPYC, Intel Xeon).", "r²SCAN response to a field in VASP, 4 runs (97 to 101 atoms): 1,133 to 2,930 s each on 16 vCPUs (AMD EPYC, Intel Xeon).", "r²SCAN+rVV10 force constants in VASP, 4 runs (97 to 101 atoms): 835 to 2,163 s each on 16 vCPUs (AMD EPYC, Intel Xeon).", "r²SCAN+rVV10 elastic constants in VASP, 6 runs (97 to 101 atoms): 1,617 to 3,131 s each on 16 vCPUs (AMD EPYC, Intel Xeon).", "HSE06 levels in VASP, 4 runs (97 to 101 atoms): 256 to 445 s each on 16 vCPUs (AMD EPYC, Intel Xeon).", "r²SCAN optical spectrum in VASP, 4 runs (97 to 101 atoms): 502 to 1,113 s each on 16 vCPUs (AMD EPYC, Intel Xeon).", "r²SCAN response to a field in VASP (again, by damped steps, as the Born charges had missed their sum rule) (101 atoms): 4,214 s on 16 vCPUs (AMD EPYC)."]}